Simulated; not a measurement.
{"material": "AlN with Li on 8.33% of the cation sites and Ta on 8.33% of the cation sites, stress-free", "wanted": "its permittivity, stiffness and piezoelectric constants", "series": ["AlN with 4 Li on cation sites and 4 X on cation sites, in a cell of 48 formula units, stress-free: the element X changes", "AlN with n Li on cation sites and n Ta on cation sites, in a cell of 48 formula units, stress-free: the number n changes"], "method": "Plane-wave PAW DFT in our DFT code, at 0 K, in a neutral periodic cell of 48 formula units, Al40Li4Ta4N48, with a smooth cutoff centred at 570 eV (510 in HSE06). Structures were searched with the learned potential PET-MAD, and relaxed on the forces of r²SCAN+rVV10. The cations are in one fixed quasi-random arrangement. The cell's a and c are relaxed, and it keeps its hexagonal shape. Values in r²SCAN, PBEsol, LDA and HSE06 are each relaxed again in that functional, on its own lattice. Gaps are between the last filled and the first empty level on four k-points that include Γ, after a search for lower electronic states. Optical permittivities and Born charges are by perturbation theory, on k-points that our DFT code refines. The ions' harmonic response, the stiffness and the Berry phases are by finite differences on the k-point (¼, ¼, ¼), and in HSE06 on those four points.", "definitions": "Permittivities are relative and at fixed strain, stiffnesses are at fixed field, and piezoelectric constants are the proper ones. All are those of one domain, with no part from moving walls, hopping defects or a change of phase. Axis 3 is c, from a cation to the anion that it bonds along c, and the tensors are averaged about it. d33f = e33/C33 and e31f = e31 − e33·C13/C33 are a clamped film's, kt² = e33²/(e33² + ε₀·ε33·C33), and the sound speed is the longitudinal one at open circuit. The effective polar frequency is that at which one vibration with all the Born charges' strength would give the ions' part of the permittivity. The shifts are means along axis 3, for a field or a strain along it, and linearity is tested only there. Coordinations are Hoppe's effective ones.", "known_errors": ["Mean errors of r²SCAN+rVV10 against measurements at room temperature, with marks that were set beforehand: undoped wurtzites' stiffness, 5% on 15 values (mark 10%); undoped wurtzites' piezoelectric constants, 17% on 6 values (mark 20%); undoped wurtzites' static permittivity, 8% on 5 values (mark 15%); AlScN's stiffness, 5% on 14 values (mark 10%) and 8% on 6 changes with doping (mark 50%); AlScN's piezoelectric constants e, 10% on 11 values (mark 20%) and 22% on 2 changes with doping (mark 50%); AlScN's piezoelectric constants d, 13% on 7 values (mark 30%); d33 in wurtzite alloys other than AlScN, 57% on 4 values (mark 30%), which misses; their gain in d33, 37% on 6 changes with doping (mark 50%); AlN alloys' coupling, 36% on 7 values (mark 30%) and 65% on 2 changes with doping (mark 50%), which misses; AlN alloys' sound speed, 6% on 5 values (mark 7%) and 20% on 3 changes with doping (mark 50%); AlN alloys' static permittivity, 19% on 8 values (mark 20%); wurtzites' optical permittivity, 12% on 11 values (mark 10%) and 37% on 5 changes with doping (mark 50%), which misses.", "For AlN and its alloys alone, the sizes were off by these amounts: static permittivity −35 to +15% (9 values); constants e −13 to +24% (14 values); constants d −22 to +28% (9 values); coupling −4 to +94% (7 values); stiffness −16 to +14% (19 values); optical permittivity −6 to −3% (3 values).", "Most alloys' measured values are films' or resonators', and laboratories differ by up to about half, so that error may not all be the method's. Strained films, GaN's piezoelectric constants and hosts other than AlN, GaN and ZnO weren't checked against measurements.", "Against denser k-meshes, in three alloys, the semilocal permittivities, stiffnesses and e33 moved by 0.2% at most, and the shears' e by under 2%.", "In 8 polar cells VASP, along our DFT code's patterns of shifts, differed on average by 12.6% in the ions' part of ε33, 1.2% in e33 and 0.3% in C33.", "In 12 nitride alloys, the standard deviation between two or three quasi-random arrangements was 0 to 8% in e33, 1 to 12% in d33f and 0 to 5% in ε33."], "phases": {"wurtzite": {"static_permittivity_33": {"r²SCAN+rVV10": 13.43, "r²SCAN": 13.39, "PBEsol": 14.7, "LDA": 14.53, "HSE06": 13.48}, "static_permittivity_11": {"r²SCAN+rVV10": 8.92, "r²SCAN": 8.95, "PBEsol": 9.57, "LDA": 9.38, "HSE06": 8.84}, "optical_permittivity_33": {"r²SCAN+rVV10": 5.14, "r²SCAN": 5.11, "PBEsol": 5.72, "LDA": 5.66, "HSE06": 4.88}, "optical_permittivity_11": {"r²SCAN+rVV10": 4.71, "r²SCAN": 4.69, "PBEsol": 5.18, "LDA": 5.12, "HSE06": 4.53}, "e33_C_per_m2": {"r²SCAN+rVV10": 2.2, "r²SCAN": 2.07, "PBEsol": 2.39, "LDA": 2.56, "HSE06": 2.2}, "e31_C_per_m2": {"r²SCAN+rVV10": -0.65, "r²SCAN": -0.61, "PBEsol": -0.7, "LDA": -0.74, "HSE06": -0.63}, "e15_C_per_m2": {"r²SCAN+rVV10": -0.25, "r²SCAN": -0.24, "PBEsol": -0.27, "LDA": -0.29, "HSE06": -0.25}, "d33_pm_per_V": {"r²SCAN+rVV10": 12.9, "r²SCAN": 11.8, "PBEsol": 16.8, "LDA": 18.0, "HSE06": 13.3}, "d31_pm_per_V": {"r²SCAN+rVV10": -4.3, "r²SCAN": -3.9, "PBEsol": -5.6, "LDA": -6.0, "HSE06": -4.4}, "d15_pm_per_V": {"r²SCAN+rVV10": -2.4, "r²SCAN": -2.2, "PBEsol": -2.8, "LDA": -2.9, "HSE06": -2.3}, "d33f_pm_per_V": {"r²SCAN+rVV10": 9.04, "r²SCAN": 8.39, "PBEsol": 11.11, "LDA": 11.66, "HSE06": 9.27}, "e31f_C_per_m2": {"r²SCAN+rVV10": -1.64, "r²SCAN": -1.5, "PBEsol": -1.91, "LDA": -2.09, "HSE06": -1.65}, "thickness_coupling_kt2_percent": {"r²SCAN+rVV10": 14.4, "r²SCAN": 12.8, "PBEsol": 17.0, "LDA": 18.8, "HSE06": 14.6}, "C33_GPa": {"r²SCAN+rVV10": 244, "r²SCAN": 247, "PBEsol": 215, "LDA": 220, "HSE06": 238}, "C11_GPa": {"r²SCAN+rVV10": 341, "r²SCAN": 339, "PBEsol": 316, "LDA": 331, "HSE06": 340}, "C12_GPa": {"r²SCAN+rVV10": 137, "r²SCAN": 133, "PBEsol": 133, "LDA": 141, "HSE06": 136}, "C13_GPa": {"r²SCAN+rVV10": 110, "r²SCAN": 106, "PBEsol": 109, "LDA": 116, "HSE06": 110}, "C44_GPa": {"r²SCAN+rVV10": 106, "r²SCAN": 107, "PBEsol": 97, "LDA": 101, "HSE06": 107}, "sound_speed_along_c_km_per_s": {"r²SCAN+rVV10": 8.39, "r²SCAN": 8.39, "PBEsol": 8.04, "LDA": 8.12, "HSE06": 8.31}, "gap_eV": {"r²SCAN+rVV10": 1.12, "r²SCAN": 1.13, "PBEsol": 0.88, "LDA": 0.84, "HSE06": 1.98}, "lattice_constants_A": {"r²SCAN+rVV10": [3.164, 4.948], "r²SCAN": [3.167, 4.961], "PBEsol": [3.173, 4.947], "LDA": [3.149, 4.901], "HSE06": [3.166, 4.944]}, "what_explains_them_in_r²SCAN+rVV10": {"c_over_a": 1.564, "mean_u": 0.3907, "least_and_most_buckling_of_a_column_A": [0.19, 0.63], "volume_per_cation_site_A3": 21.44, "density_g_per_cm3": 4.038, "by_element": {"Al": {"coordination": 3.8, "bond_A": 1.885, "bader_charge_e": 2.5, "born_charge_11_33_e": [2.59, 2.79], "shift_against_N_pm_per_MV_per_cm": 0.31, "shift_against_N_pm_per_percent_of_strain": 1.16}, "Li": {"coordination": 3.8, "bond_A": 2.038, "bader_charge_e": 0.87, "born_charge_11_33_e": [0.91, 1.1], "shift_against_N_pm_per_MV_per_cm": 0.47, "shift_against_N_pm_per_percent_of_strain": 0.16}, "Ta": {"coordination": 4.1, "bond_A": 1.955, "bader_charge_e": 2.53, "born_charge_11_33_e": [3.98, 4.72], "shift_against_N_pm_per_MV_per_cm": 0.42, "shift_against_N_pm_per_percent_of_strain": 1.67}, "N": {"coordination": 3.9, "bond_A": 1.903, "bader_charge_e": -2.37, "born_charge_11_33_e": [-2.56, -2.81]}}, "largest_shear_stress_that_the_held_shape_leaves_GPa": 0.5, "effective_polar_frequency_11_33_per_cm": [624, 486], "ions'_part_of_the_permittivity_33": {"linear": 8.29, "between fields of ±1 MV/cm": 8.29}, "with_the_ions_clamped": {"e33_C_per_m2": -0.38, "C33_GPa": 430}, "ions'_part_of_e33_C_per_m2": {"linear": 2.58, "between strains of ±0.5%": 2.59}}}}, "changes": {"from": "AlN, stress-free", "the wurtzite phase's static permittivity along c": {"r²SCAN+rVV10": 4.28, "r²SCAN": 4.22, "PBEsol": 4.91, "LDA": 5.0, "HSE06": 4.33, "methods_agree_on_the_sign": "yes"}, "the wurtzite phase's e33, in C/m²": {"r²SCAN+rVV10": 0.69, "r²SCAN": 0.61, "PBEsol": 0.8, "LDA": 0.92, "HSE06": 0.67, "methods_agree_on_the_sign": "yes"}, "the wurtzite phase's d33 with its plane clamped, in pm/V": {"r²SCAN+rVV10": 5.12, "r²SCAN": 4.58, "PBEsol": 6.63, "LDA": 7.23, "HSE06": 5.25, "methods_agree_on_the_sign": "yes"}, "the wurtzite phase's thickness coupling kt², in %": {"r²SCAN+rVV10": 7.6, "r²SCAN": 6.4, "PBEsol": 9.4, "LDA": 10.9, "HSE06": 7.5, "methods_agree_on_the_sign": "yes"}, "the wurtzite phase's C33, in GPa": {"r²SCAN+rVV10": -140, "r²SCAN": -137, "PBEsol": -139, "LDA": -151, "HSE06": -143, "methods_agree_on_the_sign": "yes"}}, "r²SCAN+rVV10_structure_of_the_wurtzite_phase": {"cell_A": [[9.491, 0.0, 0.0], [0.0, 10.959, 0.0], [0.0, 0.0, 9.895]], "fractional_positions": {"Al": "0.9984 0.9989 0.9988; 0.1676 0.2459 0.9974; 0.0054 0.1609 0.2530; 0.1638 0.4052 0.2519; 0.0019 0.9974 0.5046; 0.1669 0.2413 0.5060; 0.0005 0.1649 0.7516; 0.1655 0.4117 0.7511; 0.0044 0.5014 0.9920; 0.1617 0.7562 0.9875; 0.0010 0.6714 0.2597; 0.1659 0.9271 0.2572; 0.9974 0.5024 0.5113; 0.1623 0.7597 0.5113; 0.0014 0.6692 0.7510; 0.1691 0.9199 0.7501; 0.3356 0.0002 0.9946; 0.5020 0.2477 0.9955; 0.3334 0.1659 0.2525; 0.4976 0.4029 0.2448; 0.5002 0.2408 0.5082; 0.3374 0.1623 0.7495; 0.3333 0.4934 0.9938; 0.5004 0.7560 0.9803; 0.5016 0.9332 0.2568; 0.4968 0.7630 0.5135; 0.4981 0.9211 0.7527; 0.8316 0.2436 0.9911; 0.6621 0.1584 0.2509; 0.6658 0.9982 0.5027; 0.8329 0.2406 0.5071; 0.6625 0.1653 0.7546; 0.8341 0.4146 0.7549; 0.6618 0.4975 0.9780; 0.8369 0.7551 0.9911; 0.8335 0.9278 0.2535; 0.6683 0.4974 0.5165; 0.8390 0.7567 0.5099; 0.6687 0.6695 0.7503; 0.8333 0.9205 0.7561", "Li": "0.3330 0.0020 0.5042; 0.5021 0.4096 0.7527; 0.3333 0.6709 0.7461; 0.6668 0.0002 0.9986", "Ta": "0.3273 0.6695 0.2178; 0.3326 0.4968 0.4965; 0.8358 0.4132 0.2426; 0.6690 0.6726 0.2479", "N": "0.0000 0.0019 0.1922; 0.1629 0.2480 0.1902; 0.9990 0.1659 0.4429; 0.1535 0.4148 0.4419; 0.9991 0.0028 0.6942; 0.1649 0.2487 0.6955; 0.0005 0.1670 0.9436; 0.1667 0.4155 0.9443; 0.0065 0.5035 0.1927; 0.1546 0.7568 0.1925; 0.9982 0.6636 0.4468; 0.1533 0.9115 0.4394; 0.0001 0.4984 0.6994; 0.1563 0.7555 0.6970; 0.0004 0.6645 0.9453; 0.1651 0.9191 0.9462; 0.3316 0.0014 0.1928; 0.5022 0.2441 0.1917; 0.3323 0.1879 0.4358; 0.5124 0.4167 0.4392; 0.3316 0.9999 0.7061; 0.5003 0.2387 0.6915; 0.3327 0.1689 0.9455; 0.4969 0.4170 0.9638; 0.3288 0.4899 0.2059; 0.5033 0.7609 0.1917; 0.3333 0.6722 0.4328; 0.5115 0.9119 0.4399; 0.3205 0.4950 0.6803; 0.5117 0.7538 0.6967; 0.3310 0.6638 0.9937; 0.4902 0.9130 0.9414; 0.6694 0.9996 0.2038; 0.8357 0.2453 0.1928; 0.6694 0.1677 0.4422; 0.8344 0.4153 0.4396; 0.6703 0.0008 0.6937; 0.8357 0.2516 0.6951; 0.6673 0.1790 0.9405; 0.8367 0.4173 0.9543; 0.6614 0.4994 0.1914; 0.8400 0.7527 0.1936; 0.6705 0.6637 0.4422; 0.8355 0.9160 0.4448; 0.6819 0.5061 0.6995; 0.8350 0.7509 0.6972; 0.6685 0.6666 0.9513; 0.8463 0.9116 0.9418"}}, "run_times": ["one phase's search with PET-MAD, and its r²SCAN+rVV10 relaxations in our DFT code, 2 runs (96 atoms): 187 to 257 s each on 8 vCPUs (Intel Xeon).", "r²SCAN+rVV10 relaxations and responses to fields and strains, for 1 phase, in our DFT code (96 atoms): 853 s on 16 vCPUs (AMD EPYC).", "the phases relaxed again in r²SCAN, in our DFT code, with steps from PET-MAD (96 atoms): 49 s on 8 vCPUs (AMD EPYC).", "r²SCAN relaxations and responses to fields and strains, for 1 phase, in our DFT code (96 atoms): 429 s on 16 vCPUs (AMD EPYC).", "the phases relaxed again in PBEsol, in our DFT code, with steps from PET-MAD (96 atoms): 51 s on 8 vCPUs (AMD EPYC).", "PBEsol relaxations and responses to fields and strains, for 1 phase, in our DFT code (96 atoms): 587 s on 16 vCPUs (AMD EPYC).", "the phases relaxed again in LDA, in our DFT code, with steps from PET-MAD (96 atoms): 49 s on 8 vCPUs (AMD EPYC).", "LDA relaxations and responses to fields and strains, for 1 phase, in our DFT code (96 atoms): 214 s on 16 vCPUs (AMD EPYC).", "HSE06 relaxations and responses to fields and strains, for 1 phase, in our DFT code (96 atoms): 4,682 s on 16 vCPUs (AMD EPYC)."]}